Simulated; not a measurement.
{"formula": "Ce6AmO12", "space_group": "R-3", "property": "plasma frequency and Fermi velocity", "method": {"name": "r²SCAN+U (U = 1 eV on Ce)", "program": "The DFT code and BoltzTraP2 26.3.1", "known_error": "In our tests on 28 metals, its plasma frequencies missed the measured ones by 13% in the median and were mostly too high, most of all in the magnets Fe and FeSn, at 1.7 and 2.6 times the measured."}, "notes": ["BoltzTraP2 interpolated the bands from 376 irreducible k-points. The sums over the Fermi surface are at 300 K, without spin–orbit coupling. The plasma frequency is Drude's, unscreened. All electrons are taken to have one mean free path λ, which isn't calculated. Correlations that make electrons heavier are left out.", "In reality an actinide's 5f bands are much changed by spin–orbit coupling and by correlation, which are left out, so these figures are only a rough guide wherever those bands reach the Fermi level.", "These figures depend on the U, and this method can leave a real Mott insulator metallic.", "These are the figures of the magnetic order that is given, and can change much with that order.", "Where Ce's 4f states lie at the Fermi level, their correlation can make the real velocity and plasma frequency far lower.", "The remaining notes are on the crystal's structure and ground state.", "Nearly all the compounds of Am from which the hull is built are copies of like elements' compounds, so a missing competing phase is likelier than usual.", "A partly filled 5f shell has several states in r²SCAN, and a calculation can end in one that is up to 0.1 eV per atom above the lowest, with another gap and another ranking of the magnetic orders. In our tests against measurement, r²SCAN bound trivalent americium too weakly, by about 0.8 eV for each Am atom, and tetravalent by 0.4. So it can make americium divalent where it really isn't.", "The ground state's moments on americium are the spins alone, without the orbital moments that spin–orbit coupling brings. In trivalent americium, the usual kind, the orbital moment cancels the spin, so americium may really have no moment.", "r²SCAN+U can choose the wrong magnetic order, or give one to a crystal that really has none."], "caution": "The crystal's structure or ground state is in some doubt; see the notes after the results.", "values": {"plasma_frequency_eV": 0.37, "rms_fermi_velocity_1e5_m_per_s": 0.25, "resistivity_times_mean_free_path_1e-16_ohm_m2": 97.3, "lowest_plasma_frequency_eV": 0.3, "highest_plasma_frequency_eV": 0.4, "resistivity_times_mean_free_path_along_best_axis_1e-16_ohm_m2": 85.6, "resistivity_times_mean_free_path_along_worst_axis_1e-16_ohm_m2": 134, "spin_polarisation_of_current_percent": 100}, "structure": {"cell": {"a": 10.344, "c": 9.55}, "sites": [["Ce", "18f", 0.0477, 0.256, 0.6537], ["Am", "3a", 0, 0, 0], ["O", "18f", 0.0355, 0.22, 0.3974], ["O", "18f", 0.0378, 0.2155, 0.8949]], "relaxed_in": "r²SCAN+U (U = 1 eV on Ce)", "starting_structure": "a guess, made by putting other elements into another crystal's structure, with its cell estimated from like compounds, by learned potentials and a fit to DFT's volumes"}, "ground_state": {"method": "r²SCAN+U", "program": "dft", "energy_above_hull_meV_per_atom": 3, "magnetic_order": "ferromagnetic", "kind_of_order_is_decided_in_this_method": false}, "notes_on_the_results": {"notes": ["The plasma frequency is 0.40 eV in the ab plane and 0.30 along c, with a root mean square of 0.37.", "The resistivity times λ is 85.6 × 10⁻¹⁶ Ω m² in the ab plane and 134 along c, with a harmonic mean of 97.3.", "The mean plasma frequency is 0.37 eV for the majority spin and 0.00 eV for the minority spin, which add in squares. In these sums the two spins have 1.33 and 0.00 states per eV and atom. With one relaxation time, the current's spin polarisation is 100%, in favour of the majority spin.", "The remaining notes are on the crystal's structure and ground state.", "Two compounds that might be among its lowest competing phases, Ce₁₅AmO₂₄ (structure by analogy, space group C2, with 40 atoms in its primitive cell) and Ce₅Am₁₁O₂₄ (structure by analogy, space group P1, with 40 atoms in its primitive cell), went uncalculated, so the energy above the hull may be too low.", "The magnetic order is undecided, since the lowest states are too close to rank with confidence.", "r²SCAN puts the filled 5f levels of americium too high and the empty ones too low, which can close a gap, and then makes its magnetic order unreliable. Such salts are usually insulators, so the real crystal may well have a gap."]}, "run_times": {"this_property": ["r²SCAN+U single point with band energies, 5 runs (19 atoms, 324 k-points, spin-polarised): from 2.2 min (bands at 138 k-points) to 6.9 min (bands at 376 k-points) on 16 vCPUs (Intel Xeon), summing to 23 min.", "BoltzTraP2, band interpolation and Boltzmann transport, 3 runs (19 atoms, 8 bands): from 4 s (138 irreducible k-points) to 5 s (376 irreducible k-points) on 4 vCPUs (AMD EPYC), summing to 14 s.", "Together these used 6.3 vCPU-hours."]}}